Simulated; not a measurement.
{"formula": "ScTi5", "space_group": "C2/c", "property": "orbital make-up of the electronic states", "method": {"name": "r²SCAN, with Löwdin's projections of the states", "program": "our DFT code", "known_error": "In our tests on 61 crystals, our DFT code and VASP agreed within 0.05 eV on a centre and 1 point on a share nine times in ten, but another choice of orbitals often changes a share by 10 to 60% of itself, and typically moves a centre by 0.1 eV, or by 0.3 for an early metal's d and 0.7 for a metal's p."}, "notes": ["Our DFT code projects the states on free atoms' orbitals, made orthogonal by Löwdin's method, and our own script averages over energy, so counts and shares are approximate.", "A shell's centre is the mean energy of the middle 80% of its filled states, over all its element's atoms, and its marks are the means around their 10% and 90% points. Its count includes its share of the bonds, so a formally empty shell has one too.", "Energies are from the Fermi level, and states are counted down to −17 eV. A shell may have gaps between its marks, so its centre is a mean and needn't be a level. Weight in a distant band can pull a mark far out, and the centre too.", "Densities of states are of both spins, and are converged to about 5%, except beside narrow peaks and in dips. Those at the Fermi level are averaged over about 0.1 eV, so beside a steep edge they take in its tail.", "The rest of the states lies in shells that aren't named, such as most elements' outer s, or in no orbital, as between the atoms. Most metals' empty p shells aren't projected on, so their neighbours' counts and shares take in part of that weight.", "The d shell of Sc is wide enough to take in part of the neighbours' states, so its weight in the filled states and at the Fermi level can be too high."], "caution": "The crystal's structure or ground state is in some doubt; see the notes after the results.", "structure": {"cell": {"a": 7.43, "b": 8.054, "c": 7.399, "beta": 102.04}, "sites": [["Sc", "4e", 0, 0.0836, 0.25], ["Ti", "4e", 0, 0.4229, 0.25], ["Ti", "8f", 0.1244, 0.2533, 0.6275], ["Ti", "8f", 0.24, 0.4141, 0.9978]], "relaxed_in": "r²SCAN", "starting_structure": "a calculated one from the Open Quantum Materials Database"}, "values": {"filled_shells": {"Sc 3d": {"electrons_per_atom": 2.1, "centre_eV": -1.15, "lower_mark_eV": -2.5, "upper_mark_eV": -0.2}, "Ti 3d": {"electrons_per_atom": 3.0, "centre_eV": -1.15, "lower_mark_eV": -2.3, "upper_mark_eV": -0.3}}, "states_at_the_fermi_level_per_eV_per_atom": 0.78, "mean_states_per_eV_per_atom_in_ranges_from_the_fermi_level": {"−1.5 to 0 eV": 1.42, "−0.3 to 0 eV": 1.13, "0 to 0.3 eV": 0.65, "0 to 1.5 eV": 1.49}, "shares_at_the_fermi_level_percent": {"Ti 3d": 69, "Sc 3d": 16, "the rest": 16}, "states_at_the_fermi_level_per_eV_per_atom_of_its_element": {"Sc 3d": 0.73, "Ti 3d": 0.65}}, "ground_state": {"method": "r²SCAN", "program": "our DFT code", "energy_above_hull_meV_per_atom": 67, "magnetic_order": "antiferromagnetic", "kind_of_order_is_decided_in_this_method": false}, "notes_on_the_results": {"notes": ["Within 1.5 eV of the Fermi level the density of states, per eV and atom and averaged over about 0.1 eV, is highest (2.45) at the upper end of that range. Within 1.5 eV of the Fermi level it is lowest (0.62) at +0.15 eV.", "The remaining notes are on the crystal's structure and ground state.", "Another structure of this formula, one built by analogy with a form of ScHf₅, in space group P-62m, lies 19 meV per atom below the crystal.", "The magnetic order is undecided, since the lowest states are too close to rank with confidence. DFT often gives a metal weak moments that the real one lacks, so this one's may not be real."]}, "run_times": {"this_property": ["Our DFT code, r²SCAN single point with density of states (12 atoms, 245 k-points, 1,296-point k-mesh for the density of states, spin-polarised): 5.8 min on 16 vCPUs (Intel Xeon)."]}}